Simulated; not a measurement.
{"formula": "C22H24CoN4O8", "space_group": "P-1", "property": "Bader charges", "method": {"name": "r²SCAN+rVV10, with Bader's analysis of the density", "program": "our DFT code", "known_error": "In our tests on over 100 crystals, our DFT code's and VASP's mean charges of an element differed by 0.01 e in the median, and by about 0.3 e at most, in perchlorates, where our DFT code's match a calculation with all the electrons."}, "notes": ["Sites are numbered by element in the order of the structure's list, and are given only where an element's atoms differ by 0.05 e or more.", "A Bader charge is not an oxidation state: in a salt it's usually smaller, and in an alloy it also counts how the atoms share the space.", "Our own script averages the atoms' charges, and gives any maximum of the density on a bond between two like atoms of a non-metal or metalloid to those atoms.", "The remaining notes are on the crystal's structure and ground state.", "Without a U, the gap in r²SCAN+rVV10 of a compound with moments on an open d shell can be several times too narrow.", "r²SCAN+rVV10 can choose the wrong magnetic order, or give one to a crystal that really has none."], "caution": "The crystal's structure or ground state is in some doubt; see the notes after the results.", "values": {"mean_charges_e": {"N": -1.34, "H": 0.26, "Co": 1.42, "C": 0.35, "O": -1.27}, "charges_of_unlike_sites_e": {"N1": -1.3, "N2": -1.38, "H1": 0.08, "H2": 0.61, "H3": 0.05, "H4": 0.13, "H5": 0.63, "H6": 0.63, "H7": 0.07, "H8": 0.11, "H9": 0.64, "H10": 0.07, "H11": 0.05, "H12": 0.08, "C1": -0.02, "C2": -0.03, "C3": 0.42, "C4": 1.11, "C5": -0.02, "C6": 0.35, "C7": 1.72, "C8": 0.01, "C9": 0.0, "C10": 0.35, "C11": 0.0}, "mean_basin_volumes_Å3": {"N": 12.4, "H": 4.7, "Co": 9.3, "C": 10.1, "O": 17.1}}, "structure": {"cell": {"a": 7.286, "b": 8.823, "c": 9.205, "alpha": 79.23, "beta": 80.43, "gamma": 70.46}, "sites": [["N", "2i", 0.1507, 0.9506, 0.7898], ["N", "2i", 0.297, 0.7894, 0.6162], ["H", "2i", 0.047, 0.295, 0.7031], ["H", "2i", 0.0469, 0.5987, 0.0448], ["H", "2i", 0.1117, 0.4098, 0.4385], ["H", "2i", 0.2354, 0.6935, 0.8427], ["H", "2i", 0.2322, 0.4396, 0.0492], ["H", "2i", 0.2134, 0.7066, 0.1069], ["H", "2i", 0.2666, 0.2338, 0.2477], ["H", "2i", 0.2785, 0.7262, 0.3476], ["H", "2i", 0.3712, 0.7953, 0.0666], ["H", "2i", 0.3684, 0.9343, 0.31], ["H", "2i", 0.3876, 0.0575, 0.9089], ["H", "2i", 0.4563, 0.4728, 0.2464], ["Co", "1a", 0, 0, 0], ["C", "2i", 0.115, 0.2164, 0.6188], ["C", "2i", 0.1516, 0.2795, 0.4712], ["C", "2i", 0.1682, 0.0477, 0.6541], ["C", "2i", 0.2287, 0.8001, 0.7616], ["C", "2i", 0.2414, 0.1789, 0.3615], ["C", "2i", 0.2589, 0.9478, 0.5428], ["C", "2i", 0.3003, 0.1681, 0.9588], ["C", "2i", 0.2982, 0.011, 0.3952], ["C", "2i", 0.3778, 0.6287, 0.4136], ["C", "2i", 0.3987, 0.6431, 0.5574], ["C", "2i", 0.4791, 0.4856, 0.3562], ["O", "2i", 0.1208, 0.1868, 0.9961], ["O", "2i", 0.156, 0.5333, 0.1006], ["O", "2i", 0.2299, 0.8141, 0.1001], ["O", "2i", 0.386, 0.2648, 0.9744]], "relaxed_in": "r²SCAN+rVV10", "starting_structure": "a measured one from the Crystallography Open Database"}, "ground_state": {"method": "r²SCAN+rVV10", "program": "our DFT code", "energy_above_hull_meV_per_atom": 158, "magnetic_order": "ferromagnetic", "kind_of_order_is_decided_in_this_method": false}, "notes_on_the_results": {"notes": ["The basins leave out 3% of the cell, where the density is under 0.001 electrons per bohr³.", "The remaining notes are on the crystal's structure and ground state.", "Its volume ends 6% smaller than in the measured structure from which it began. The calculation leaves out thermal and zero-point expansion.", "The magnetic order is undecided, since the lowest states are too close to rank with confidence. The spins lie 7.3 Å or more apart and hardly couple, so they would be paramagnetic at all but the lowest temperatures."]}, "run_times": {"this_property": ["Our DFT code, r²SCAN+rVV10 single point with Bader charges (59 atoms, 90 k-points, spin-polarised): 4.9 min on 16 vCPUs (AMD EPYC)."]}}